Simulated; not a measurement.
{"formula": "ThSiH", "space_group": "Cmcm", "property": "plasma frequency and Fermi velocity", "method": {"name": "r²SCAN", "program": "The DFT code and BoltzTraP2 26.3.1", "known_error": "In our tests on 28 metals, its plasma frequencies missed the measured ones by 13% in the median and were mostly too high, most of all in the magnets Fe and FeSn, at 1.7 and 2.6 times the measured."}, "notes": ["BoltzTraP2 interpolated the bands from 342 irreducible k-points. The sums over the Fermi surface are at 300 K, without spin–orbit coupling. The plasma frequency is Drude's, unscreened. All electrons are taken to have one mean free path λ, which isn't calculated. Correlations that make electrons heavier are left out."], "values": {"plasma_frequency_eV": 4.99, "rms_fermi_velocity_1e5_m_per_s": 6.24, "resistivity_times_mean_free_path_1e-16_ohm_m2": 13.0, "lowest_plasma_frequency_eV": 4.13, "highest_plasma_frequency_eV": 6.35, "resistivity_times_mean_free_path_along_best_axis_1e-16_ohm_m2": 8.19, "resistivity_times_mean_free_path_along_worst_axis_1e-16_ohm_m2": 18.8}, "structure": {"cell": {"a": 4.145, "b": 11.806, "c": 4.101}, "sites": [["Th", "4c", 0, 0.1412, 0.25], ["Si", "4c", 0, 0.4445, 0.25], ["H", "4c", 0, 0.75, 0.25]], "relaxed_in": "r²SCAN", "starting_structure": "a calculated one from the Alexandria database"}, "ground_state": {"method": "r²SCAN", "program": "dft", "energy_above_hull_meV_per_atom": 0, "magnetic_order": "none"}, "notes_on_the_results": {"notes": ["The plasma frequency is 6.35 eV along c, 4.15 along a and 4.13 along b, with a root mean square of 4.99. On their own k-mesh, these sums have 0.41 states per eV and atom at the Fermi level.", "The resistivity times λ is 8.19 × 10⁻¹⁶ Ω m² along c, 18.1 along a and 18.8 along b, with a harmonic mean of 13.0."]}, "run_times": {"this_property": ["r²SCAN single point with band energies (6 atoms, 480 k-points, bands at 136 k-points): 13 s on 4 vCPUs (Intel Xeon).", "r²SCAN single point with band energies, 2 runs (6 atoms, 480 k-points): 7 s (bands at 342 k-points) and 7 s (bands at 320 k-points) on 16 vCPUs (Intel Xeon).", "BoltzTraP2, band interpolation and Boltzmann transport, 2 runs (6 atoms, 5 bands): 8 s (342 irreducible k-points) and 9 s (136 irreducible k-points) on 4 vCPUs (Intel Xeon).", "Together these used 5.7 vCPU-minutes."]}}